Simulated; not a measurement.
{"formula": "Y2RuSn", "space_group": "P4/mmm", "property": "Bader charges", "method": {"name": "r²SCAN, with Bader's analysis of the density", "program": "our DFT code", "known_error": "In our tests on over 100 crystals, our DFT code's and VASP's mean charges of an element differed by 0.01 e in the median, and by about 0.3 e at most, in perchlorates, where our DFT code's match a calculation with all the electrons."}, "notes": ["A Bader charge is not an oxidation state: in a salt it's usually smaller, and in an alloy it also counts how the atoms share the space.", "Our own script averages the atoms' charges, and gives any maximum of the density on a bond between two like atoms of a non-metal or metalloid to those atoms.", "Electrons between the atoms, as in an electride, count as an atom's unless the density has a maximum there.", "The values leave out spin–orbit coupling."], "values": {"mean_charges_e": {"Y": 1.5, "Ru": -1.88, "Sn": -1.11}, "mean_basin_volumes_Å3": {"Y": 16.1, "Ru": 27.0, "Sn": 34.2}}, "structure": {"cell": {"a": 3.405, "c": 8.062}, "sites": [["Y", "2g", 0, 0, 0.2066], ["Ru", "1c", 0.5, 0.5, 0], ["Sn", "1d", 0.5, 0.5, 0.5]], "relaxed_in": "r²SCAN", "starting_structure": "a calculated one from the Alexandria database"}, "ground_state": {"method": "r²SCAN", "program": "our DFT code", "energy_above_hull_meV_per_atom": 108, "magnetic_order": "none"}, "run_times": {"this_property": ["Our DFT code, r²SCAN single point with Bader charges (4 atoms, 2,250 k-points): 21 s on 4 vCPUs (AMD EPYC)."]}}